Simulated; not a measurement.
{"series": "One layer on SnSe₂, antiparallel, on a common lattice", "what_changes": "the upper layer", "about": "These values are gathered from the members' own records, and the series may have further members that aren't given here. A pair of members is compared in the methods that have both. The methods disagree on it if two put it in opposite orders, each by more than any stated margin, and it's otherwise too close to tell if one is within that margin. Signs are counted likewise. A percentage is null where the mean size is within the margin. Agreement between methods doesn't show that they're right.", "quantities": [{"quantity": "the size of the change in the potential's step between the two hollow stackings, in mV", "methods_and_checks": ["Plane-wave PAW DFT in VASP, for free-standing layers with static nuclei, each in its method's own structure. Any values in HSE06 or the RPA are instead single points on the r²SCAN+rVV10 structures. Each layer's type of structure is assumed, and it may never have been made in that form. r²SCAN+rVV10's steps are 10% off measured ones in bilayers and 20% in thicker stacks, for BN and dichalcogenides. It puts MoS₂'s above those of WS₂, MoSe₂ and WSe₂, where the one study of all four puts it lowest. Barriers, binding energies and gaps weren't checked against measurements, and the one wall's width that was is 51% too large. "], "members": [{"member": "CdCl₂", "r²SCAN+rVV10": 7.1, "LDA": 7.3, "HSE06-D3(BJ)": 7.9}, {"member": "CdI₂-type ZnBr₂", "note": "Its own record lists a doubt.", "r²SCAN+rVV10": 11.0, "LDA": 32.3, "HSE06-D3(BJ)": 9.5}, {"member": "GaSe-type GaInSe₂ (Se–Ga–In–Se from the bottom)", "r²SCAN+rVV10": 68.6, "LDA": 118.9, "HSE06-D3(BJ)": 57.3}, {"member": "GaSe-type GaInSe₂ (Se–In–Ga–Se from the bottom)", "r²SCAN+rVV10": 46.0, "LDA": 89.8, "HSE06-D3(BJ)": 40.5}, {"member": "GaSe-type GaInS₂ (S–Ga–In–S from the bottom)", "r²SCAN+rVV10": 35.0, "LDA": 74.0, "HSE06-D3(BJ)": 24.3}, {"member": "GaSe-type GaInS₂ (S–In–Ga–S from the bottom)", "r²SCAN+rVV10": 19.5, "LDA": 51.0, "HSE06-D3(BJ)": 15.7}, {"member": "GaSe-type Ga₂SeTe (Se–Ga–Ga–Te from the bottom)", "note": "In rev-vdW-DF2, rev-vdW-DF2 with spin–orbit coupling, optB86b-vdW and LDA a gap is under 0.15 eV, or closed. So small a gap is rough, since the k-mesh and the smearing can move it by a few hundredths of an eV or more. Its own record lists a doubt.", "r²SCAN+rVV10": 61.7, "HSE06-D3(BJ)": 51.2}, {"member": "GaSe-type Ga₂SeTe (Te–Ga–Ga–Se from the bottom)", "note": "In r²SCAN+rVV10, rev-vdW-DF2, rev-vdW-DF2 with spin–orbit coupling, optB86b-vdW and LDA a gap is under 0.15 eV, or closed. So small a gap is rough, since the k-mesh and the smearing can move it by a few hundredths of an eV or more. In LDA at least one stacking is a semimetal, so the barriers, and any energies from the usual k-points, are rough. Its own record lists a doubt.", "HSE06-D3(BJ)": 78.6}, {"member": "GaSe-type InS", "r²SCAN+rVV10": 26.2, "LDA": 68.7, "HSE06-D3(BJ)": 18.5}, {"member": "MgBr₂", "r²SCAN+rVV10": 3.0, "LDA": 16.2, "HSE06-D3(BJ)": 2.2}, {"member": "SnSSe (Se–Sn–S from the bottom)", "r²SCAN+rVV10": 17.3, "LDA": 54.7, "HSE06-D3(BJ)": 16.3}, {"member": "SnSSe (S–Sn–Se from the bottom)", "r²SCAN+rVV10": 42.8, "LDA": 108.3, "HSE06-D3(BJ)": 33.7}, {"member": "SnSe₂", "r²SCAN+rVV10": 33.5, "LDA": 77.8, "HSE06-D3(BJ)": 28.9}, {"member": "ZrSSe (Se–Zr–S from the bottom)", "r²SCAN+rVV10": 111.4, "LDA": 189.7, "HSE06-D3(BJ)": 95.0}, {"member": "ZrSSe (S–Zr–Se from the bottom)", "r²SCAN+rVV10": 9.7, "LDA": 18.1, "HSE06-D3(BJ)": 0.1}]}, {"quantity": "the barrier to sliding out of the lower hollow, in meV per cell"}, {"quantity": "the binding energy, in meV/Å²"}, {"quantity": "the spacing in the lower hollow, in Å", "methods_and_checks": ["Plane-wave PAW DFT in VASP, for free-standing layers with static nuclei, each in its method's own structure. Any values in HSE06 or the RPA are instead single points on the r²SCAN+rVV10 structures. Each layer's type of structure is assumed, and it may never have been made in that form. r²SCAN+rVV10's steps are 10% off measured ones in bilayers and 20% in thicker stacks, for BN and dichalcogenides. It puts MoS₂'s above those of WS₂, MoSe₂ and WSe₂, where the one study of all four puts it lowest. Barriers, binding energies and gaps weren't checked against measurements, and the one wall's width that was is 51% too large. "], "members": [{"member": "CdCl₂", "r²SCAN+rVV10": 3.132, "LDA": 2.954}, {"member": "CdI₂-type ZnBr₂", "note": "Its own record lists a doubt.", "r²SCAN+rVV10": 3.265, "LDA": 3.057}, {"member": "GaSe-type GaInSe₂ (Se–Ga–In–Se from the bottom)", "r²SCAN+rVV10": 3.199, "LDA": 2.949}, {"member": "GaSe-type GaInSe₂ (Se–In–Ga–Se from the bottom)", "r²SCAN+rVV10": 3.165, "LDA": 2.889}, {"member": "GaSe-type GaInS₂ (S–Ga–In–S from the bottom)", "r²SCAN+rVV10": 3.189, "LDA": 2.98}, {"member": "GaSe-type GaInS₂ (S–In–Ga–S from the bottom)", "r²SCAN+rVV10": 3.147, "LDA": 2.915}, {"member": "GaSe-type Ga₂SeTe (Se–Ga–Ga–Te from the bottom)", "note": "In rev-vdW-DF2, rev-vdW-DF2 with spin–orbit coupling, optB86b-vdW and LDA a gap is under 0.15 eV, or closed. So small a gap is rough, since the k-mesh and the smearing can move it by a few hundredths of an eV or more. Its own record lists a doubt.", "r²SCAN+rVV10": 3.205, "LDA": 2.887}, {"member": "GaSe-type Ga₂SeTe (Te–Ga–Ga–Se from the bottom)", "note": "In r²SCAN+rVV10, rev-vdW-DF2, rev-vdW-DF2 with spin–orbit coupling, optB86b-vdW and LDA a gap is under 0.15 eV, or closed. So small a gap is rough, since the k-mesh and the smearing can move it by a few hundredths of an eV or more. In LDA at least one stacking is a semimetal, so the barriers, and any energies from the usual k-points, are rough. Its own record lists a doubt.", "r²SCAN+rVV10": 3.313, "LDA": 3.014}, {"member": "GaSe-type InS", "r²SCAN+rVV10": 3.112, "LDA": 2.875}, {"member": "MgBr₂", "r²SCAN+rVV10": 3.29, "LDA": 3.096}, {"member": "SnSSe (Se–Sn–S from the bottom)", "r²SCAN+rVV10": 3.136, "LDA": 2.754}, {"member": "SnSSe (S–Sn–Se from the bottom)", "r²SCAN+rVV10": 3.046, "LDA": 2.656}, {"member": "SnSe₂", "r²SCAN+rVV10": 3.107, "LDA": 2.707}, {"member": "ZrSSe (Se–Zr–S from the bottom)", "r²SCAN+rVV10": 3.126, "LDA": 2.831}, {"member": "ZrSSe (S–Zr–Se from the bottom)", "r²SCAN+rVV10": 3.086, "LDA": 2.83}], "agreement": {"margin": 0.005, "all methods": {"on_each_member's_sign": {"agree": 15, "disagree": 0}, "on_each_pair's_order": {"agree": 83, "disagree": 16, "too_close_to_tell": 6}}, "LDA against r²SCAN+rVV10": {"on_each_member's_sign": {"agree": 15, "disagree": 0}, "on_each_pair's_order": {"agree": 85, "disagree": 15, "too_close_to_tell": 5}, "mean_difference": -0.275, "mean_absolute_difference_as_percent_of_the_mean_size": 8.7, "mean_absolute_difference_in_changes_between_members_as_percent_of_their_mean_size": 94.8}}}, {"quantity": "the gap in the hollow that is lower in r²SCAN+rVV10, in eV", "methods_and_checks": ["Plane-wave PAW DFT in VASP, for free-standing layers with static nuclei, each in its method's own structure. Any values in HSE06 or the RPA are instead single points on the r²SCAN+rVV10 structures. Each layer's type of structure is assumed, and it may never have been made in that form. r²SCAN+rVV10's steps are 10% off measured ones in bilayers and 20% in thicker stacks, for BN and dichalcogenides. It puts MoS₂'s above those of WS₂, MoSe₂ and WSe₂, where the one study of all four puts it lowest. Barriers, binding energies and gaps weren't checked against measurements, and the one wall's width that was is 51% too large. "], "members": [{"member": "CdCl₂", "r²SCAN+rVV10": 1.115, "LDA": 0.704, "HSE06": 1.487}, {"member": "CdI₂-type ZnBr₂", "note": "Its own record lists a doubt.", "r²SCAN+rVV10": 1.075, "LDA": 0.654, "HSE06": 1.444}, {"member": "GaSe-type GaInSe₂ (Se–Ga–In–Se from the bottom)", "r²SCAN+rVV10": 0.762, "LDA": 0.482, "HSE06": 1.152}, {"member": "GaSe-type GaInSe₂ (Se–In–Ga–Se from the bottom)", "r²SCAN+rVV10": 0.966, "LDA": 0.608, "HSE06": 1.361}, {"member": "GaSe-type GaInS₂ (S–Ga–In–S from the bottom)", "r²SCAN+rVV10": 1.041, "LDA": 0.611, "HSE06": 1.409}, {"member": "GaSe-type GaInS₂ (S–In–Ga–S from the bottom)", "r²SCAN+rVV10": 1.036, "LDA": 0.605, "HSE06": 1.402}, {"member": "GaSe-type Ga₂SeTe (Se–Ga–Ga–Te from the bottom)", "note": "In rev-vdW-DF2, rev-vdW-DF2 with spin–orbit coupling, optB86b-vdW and LDA a gap is under 0.15 eV, or closed. So small a gap is rough, since the k-mesh and the smearing can move it by a few hundredths of an eV or more. Its own record lists a doubt.", "r²SCAN+rVV10": 0.281, "LDA": -0.005, "HSE06": 0.623}, {"member": "GaSe-type Ga₂SeTe (Te–Ga–Ga–Se from the bottom)", "note": "In r²SCAN+rVV10, rev-vdW-DF2, rev-vdW-DF2 with spin–orbit coupling, optB86b-vdW and LDA a gap is under 0.15 eV, or closed. So small a gap is rough, since the k-mesh and the smearing can move it by a few hundredths of an eV or more. In LDA at least one stacking is a semimetal, so the barriers, and any energies from the usual k-points, are rough. Its own record lists a doubt.", "r²SCAN+rVV10": 0.055, "LDA": -0.056, "HSE06": 0.391}, {"member": "GaSe-type InS", "r²SCAN+rVV10": 1.126, "LDA": 0.714, "HSE06": 1.496}, {"member": "MgBr₂", "r²SCAN+rVV10": 1.115, "LDA": 0.705, "HSE06": 1.487}, {"member": "SnSSe (Se–Sn–S from the bottom)", "r²SCAN+rVV10": 1.008, "LDA": 0.571, "HSE06": 1.384}, {"member": "SnSSe (S–Sn–Se from the bottom)", "r²SCAN+rVV10": 0.855, "LDA": 0.485, "HSE06": 1.212}, {"member": "SnSe₂", "r²SCAN+rVV10": 0.957, "LDA": 0.495, "HSE06": 1.318}, {"member": "ZrSSe (Se–Zr–S from the bottom)", "r²SCAN+rVV10": 1.043, "LDA": 0.583, "HSE06": 1.413}, {"member": "ZrSSe (S–Zr–Se from the bottom)", "r²SCAN+rVV10": 1.043, "LDA": 0.568, "HSE06": 1.414}]}]}